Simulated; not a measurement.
{"formula": "WFe22B6", "space_group": "F-43m", "property": "electric field gradients and quadrupole couplings", "method": {"name": "r²SCAN", "program": "dft", "known_error": "In our tests on 74 crystals, none a known magnet or with a U, 83 quadrupole couplings lay typically 10% from the measured ones, but small ones can be far off, and in four salts with nearly degenerate d orbitals Fe's Mössbauer splittings were mostly 1.6 to 3 times too large."}, "notes": ["The gradients are for atoms at rest. Vzz is the tensor's principal value of largest size. A coupling is the size of eQVzz/h, for the isotope's tabulated quadrupole moment Q (Stone, IAEA, INDC(NDS)-0833, 2021). A site's number counts its element's sites in the structure's order.", "Spin–orbit coupling is left out, which can move the gradients at and beside W. In our tests it moved some heavy elements' by next to nothing, and Bi's in Bi₂Se₃ by over half.", "The gradients are those of the magnetic state, whose order, uneven filling of the orbitals or slight distortion can give a site a gradient or an asymmetry that the structure's symmetry forbids. Where it makes a site's atoms differ, the largest is given. An NQR line leaves out the hyperfine field of that order, which would split it.", "The remaining notes are on the crystal's structure and ground state.", "r²SCAN puts the magnetic metals Cr, Fe and Co too low in energy beside many of their compounds, so one that has been made can seem unstable, most of all where that element is among its competing phases.", "r²SCAN can give a metal moments that are too large, or that the real one lacks, and can choose the wrong order."], "caution": "Some of these results are doubtful; see the notes after them.", "values": {"sites": {"W": {"Vzz_1e21_V_per_m2": 0.0}, "Fe1": {"Vzz_1e21_V_per_m2": 0.0}, "Fe2": {"Vzz_1e21_V_per_m2": 0.0}, "Fe3": {"Vzz_1e21_V_per_m2": 2.99, "asymmetry": 0.0}, "Fe4": {"Vzz_1e21_V_per_m2": 3.02, "asymmetry": 0.0}, "Fe5": {"Vzz_1e21_V_per_m2": 2.74, "asymmetry": 0.07}, "B": {"Vzz_1e21_V_per_m2": 0.38, "asymmetry": 0.16, "Vzz_axis": "along ⟨100⟩", "isotope": "11B", "quadrupole_coupling_size_MHz": 0.376, "highest_NQR_line_MHz": 0.189}}}, "structure": {"cell": {"a": 10.663}, "sites": [["W", "4a", 0, 0, 0], ["Fe", "4b", 0.5, 0.5, 0.5], ["Fe", "4c", 0.25, 0.25, 0.25], ["Fe", "16e", 0.6343, 0.6343, 0.6343], ["Fe", "16e", 0.8686, 0.8686, 0.8686], ["Fe", "48h", 0.078, 0.078, 0.2506], ["B", "24g", 0.5254, 0.25, 0.25]], "relaxed_in": "r²SCAN", "starting_structure": "a calculated one from the Materials Project"}, "ground_state": {"method": "r²SCAN", "program": "dft", "energy_above_hull_meV_per_atom": 43, "magnetic_order": "ferrimagnetic"}, "notes_on_the_results": {"notes": ["By Löwdin's projections, B's p orbital along the axis of Vzz holds 0.99 electrons, and the two across it 1.03 each on average. These counts move charge from anions to cations, so they compare only between sites with like neighbours, and to about 0.03 electron. In our tests an imbalance of under 0.2 electron followed the gradient poorly.", "At Fe3, Fe4 and Fe5, a coarser mesh of k-points may change the gradient by up to a quarter, or by 0.04 × 10²¹ V/m² where it is small."]}, "run_times": {"this_property": ["r²SCAN single point with electric field gradients, 2 runs (29 atoms, spin-polarised): 86 s (6×6×6 k-mesh) and 87 s (7×7×7 k-mesh) on 16 vCPUs (Intel Xeon).", "r²SCAN single point (29 atoms, 7×7×7 k-mesh, spin-polarised): 1.7 min on 16 vCPUs (Intel Xeon).", "Together these used 74 vCPU-minutes."]}}